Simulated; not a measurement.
{"formula": "LaZnInSe3", "space_group": "Pnma", "property": "orbital make-up of the electronic states", "method": {"name": "r²SCAN+rVV10, with Löwdin's projections of the states", "program": "our DFT code", "known_error": "In our tests on 61 crystals, our DFT code and VASP agreed within 0.05 eV on a centre and 1 point on a share nine times in ten, but another choice of orbitals often changes a share by 10 to 60% of itself, and typically moves a centre by 0.1 eV, or by 0.3 for an early metal's d and 0.7 for a metal's p."}, "notes": ["Our DFT code projects the states on free atoms' orbitals, made orthogonal by Löwdin's method, and our own script averages over energy, so counts and shares are approximate.", "A shell's centre is the mean energy of the middle 80% of its filled states, over all its element's atoms, and its marks are the means around their 10% and 90% points. Its count includes its share of the bonds, so a formally empty shell has one too.", "In our tests against measurement (in arXiv:1505.05245 and arXiv:2007.11150), r²SCAN put the d states of Zn and Cd 1.6 to 3.2 eV too high.", "Energies are from the valence-band top, and states are counted down to −12 eV, or −17 for La 5d, Zn 3d, In 5s, In 5p and Se 4p. A shell may have gaps between its marks, so its centre is a mean and needn't be a level. Weight in a distant band can pull a mark far out, and the centre too.", "The shares of the highest filled and the lowest empty state are means over any states that are degenerate with them. Those within 0.3 eV can differ, since a flatter band nearby can outweigh that state.", "The rest of the states lies in shells that aren't named, such as most elements' outer s, or in no orbital, as between the atoms. Most metals' empty p shells aren't projected on, so their neighbours' counts and shares take in part of that weight.", "The d shell of La is wide enough to take in part of the neighbours' states, so its weight in the filled states can be too high.", "The f shell of La is empty in the free atom, so its count is mixed in from other states, and its weight in the filled states depends much on the projection.", "r²SCAN puts the empty f levels of La too low, so their share of the lowest empty states can be too high.", "These states are calculated without spin–orbit coupling, which would split In 5p and Se 4p.", "The remaining notes are on the crystal's structure and ground state.", "The gap in r²SCAN+rVV10 is typically 20 to 30% too narrow, by our tests."], "values": {"filled_shells": {"La 5d": {"electrons_per_atom": 1.8, "centre_eV": null, "lower_mark_eV": null, "upper_mark_eV": -1.4}, "La 4f": {"electrons_per_atom": 0.2, "centre_eV": -1.78, "lower_mark_eV": -3.5, "upper_mark_eV": -0.6}, "Zn 3d": {"electrons_per_atom": 10.0, "centre_eV": -7.17, "lower_mark_eV": -7.3, "upper_mark_eV": -6.9}, "In 5s": {"electrons_per_atom": 1.9, "centre_eV": -2.98, "lower_mark_eV": -5.6, "upper_mark_eV": -0.5}, "In 5p": {"electrons_per_atom": 1.0, "centre_eV": null, "lower_mark_eV": null, "upper_mark_eV": -1.7}, "Se 4p": {"electrons_per_atom": 4.7, "centre_eV": -2.64, "lower_mark_eV": -5.0, "upper_mark_eV": -1.1}}, "shares_within_0.3_eV_of_the_valence_band_top_percent": {"Se 4p": 49, "In 5s": 34, "La 5d": 5, "La 4f": 3, "In 5p": 3, "Zn 3d": 1, "the rest": 5}, "shares_within_0.3_eV_of_the_conduction_band_bottom_percent": {"La 5d": 27, "In 5p": 21, "Se 4p": 9, "La 4f": 9, "In 5s": 1, "the rest": 33}, "shares_of_the_highest_filled_state_percent": {"Se 4p": 44, "In 5s": 36, "La 4f": 6, "In 5p": 5, "La 5d": 3, "the rest": 6}, "shares_of_the_lowest_empty_state_percent": {"In 5p": 26, "La 5d": 19, "La 4f": 9, "Se 4p": 7, "In 5s": 1, "the rest": 37}}, "structure": {"cell": {"a": 11.808, "b": 4.336, "c": 12.389}, "sites": [["La", "4c", 0.0182, 0.25, 0.1771], ["Zn", "4c", 0.2512, 0.25, 0.8007], ["In", "4c", 0.1655, 0.25, 0.5085], ["Se", "4c", 0.1079, 0.25, 0.9414], ["Se", "4c", 0.2814, 0.25, 0.1993], ["Se", "4c", 0.4516, 0.25, 0.8478]], "relaxed_in": "r²SCAN+rVV10", "starting_structure": "a calculated one from the Open Quantum Materials Database"}, "ground_state": {"method": "r²SCAN+rVV10", "program": "our DFT code", "energy_above_hull_meV_per_atom": 84, "magnetic_order": "none"}, "notes_on_the_results": {"notes": ["Part of La 5d lies far down, among the s bands, which pull its lower mark down to −11.6 eV, and can pull its centre too, which comes out at −3.67 eV, so neither is given as a value.", "Part of In 5p lies far down, among the s bands, which pull its lower mark down to −12.9 eV, and can pull its centre too, which comes out at −4.68 eV, so neither is given as a value."]}, "run_times": {"this_property": ["Our DFT code, r²SCAN+rVV10 single point with density of states (24 atoms, 54 k-points, 325-point k-mesh for the density of states): 83 s on 16 vCPUs (AMD EPYC)."]}}